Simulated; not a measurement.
{"formula": "C4H2N3O4Rb", "space_group": "P2_1/c", "property": "orbital make-up of the electronic states", "method": {"name": "r²SCAN+rVV10, with Löwdin's projections of the states", "program": "our DFT code", "known_error": "In our tests on 61 crystals, our DFT code and VASP agreed within 0.05 eV on a centre and 1 point on a share nine times in ten, but another choice of orbitals often changes a share by 10 to 60% of itself, and typically moves a centre by 0.1 eV, or by 0.3 for an early metal's d and 0.7 for a metal's p."}, "notes": ["Our DFT code projects the states on free atoms' orbitals, made orthogonal by Löwdin's method, and our own script averages over energy, so counts and shares are approximate.", "A shell's centre is the mean energy of the middle 80% of its filled states, over all its element's atoms, and its marks are the means around their 10% and 90% points. Its count includes its share of the bonds, so a formally empty shell has one too.", "Energies are from the valence-band top, and states are counted down to −12 eV, or −17 for Rb 4p. A shell may have gaps between its marks, so its centre is a mean and needn't be a level. Weight in a distant band can pull a mark far out, and the centre too.", "The shares of the highest filled and the lowest empty state are means over any states that are degenerate with them. Those within 0.3 eV can differ, since a flatter band nearby can outweigh that state.", "The rest of the states lies in shells that aren't named, such as most elements' outer s, or in no orbital, as between the atoms. Most metals' empty p shells aren't projected on, so their neighbours' counts and shares take in part of that weight.", "These states are calculated without spin–orbit coupling, which would split Rb 4p.", "The remaining notes are on the crystal's structure and ground state.", "The gap in r²SCAN+rVV10 is typically 20 to 30% too narrow, by our tests."], "caution": "Some of these results are doubtful; see the notes after them.", "values": {"filled_shells": {"Rb 4p": {"electrons_per_atom": 6.0, "centre_eV": -8.03, "lower_mark_eV": -8.2, "upper_mark_eV": -7.5}, "C 2p": {"electrons_per_atom": 2.3, "centre_eV": -5.62, "lower_mark_eV": -10.5, "upper_mark_eV": -0.7}, "O 2p": {"electrons_per_atom": 4.7, "centre_eV": -2.81, "lower_mark_eV": -7.4, "upper_mark_eV": -0.3}, "N 2p": {"electrons_per_atom": 3.3, "centre_eV": -4.28, "lower_mark_eV": -10.2, "upper_mark_eV": -0.8}, "H 1s": {"electrons_per_atom": 0.5, "centre_eV": -8.41, "lower_mark_eV": -10.7, "upper_mark_eV": -4.1}}, "shares_within_0.3_eV_of_the_valence_band_top_percent": {"O 2p": 77, "N 2p": 10, "C 2p": 9, "the rest": 4}, "shares_within_0.3_eV_of_the_conduction_band_bottom_percent": {"C 2p": 52, "O 2p": 26, "N 2p": 17, "the rest": 4}, "shares_of_the_highest_filled_state_percent": {"O 2p": 80, "N 2p": 8, "C 2p": 8, "the rest": 4}, "shares_of_the_lowest_empty_state_percent": {"C 2p": 52, "O 2p": 24, "N 2p": 19, "the rest": 5}}, "structure": {"cell": {"a": 8.344, "b": 10.275, "c": 7.372, "beta": 96.53}, "sites": [["Rb", "4e", 0.1526, 0.1523, 0.4086], ["C", "4e", 0.1754, 0.5053, 0.4283], ["C", "4e", 0.2247, 0.6401, 0.4758], ["C", "4e", 0.3556, 0.6883, 0.5898], ["C", "4e", 0.4894, 0.6282, 0.7129], ["O", "4e", 0.0716, 0.02, 0.8031], ["O", "4e", 0.2485, 0.087, 0.03], ["O", "4e", 0.4055, 0.2, 0.7104], ["O", "4e", 0.4808, 0.5043, 0.7309], ["N", "4e", 0.1371, 0.7423, 0.4027], ["N", "4e", 0.206, 0.6499, 0.9659], ["N", "4e", 0.3376, 0.6821, 0.0767], ["H", "4e", 0.3464, 0.0516, 0.1167], ["H", "4e", 0.408, 0.6096, 0.1449]], "relaxed_in": "r²SCAN+rVV10", "starting_structure": "a measured one from the Crystallography Open Database"}, "ground_state": {"method": "r²SCAN+rVV10", "program": "our DFT code", "energy_above_hull_meV_per_atom": 175, "magnetic_order": "none"}, "notes_on_the_results": {"notes": ["What a shell has below the lowest energy that is counted, as in the 2s bands of N, O and F, is left out, so its count can be short. That limit may run through a band here, so the marks and centres of C 2p, N 2p and H 1s may depend on it.", "The highest energy at which Rb 4p holds most of the states is −7.85 eV, and the next band begins 0.10 eV above that.", "The remaining notes are on the crystal's structure and ground state.", "Its volume ends 6% smaller than in the measured structure from which it began."]}, "run_times": {"this_property": ["Our DFT code, r²SCAN+rVV10 single point with density of states (56 atoms, 36 k-points, 336-point k-mesh for the density of states): 3.5 min on 16 vCPUs (AMD EPYC)."]}}